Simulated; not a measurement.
{"formula": "C16H18O8Zn", "space_group": "C2", "property": "electric field gradients and quadrupole couplings", "method": {"name": "r²SCAN+rVV10", "program": "dft", "known_error": "In our tests on 74 crystals, 83 quadrupole couplings of various elements lay typically 10% from the measured ones, and within 25% four times in five, though small ones can be far off."}, "notes": ["The gradients are for atoms at rest. Vzz is the tensor's principal value of largest size. A coupling is the size of eQVzz/h, for the isotope's tabulated quadrupole moment Q (Stone, IAEA, INDC(NDS)-0833, 2021). A site's number counts its element's sites in the structure's order.", "Our tests had no ²H. Where water or a CH₃, NH₃ or NH₄ group turns, a measured coupling is an average, and can be far smaller.", "The remaining notes are on the crystal's structure and ground state.", "In a crystal of molecules, the gap in r²SCAN+rVV10 was typically 35 to 45% narrower than by G₀W₀ in our tests."], "caution": "Some of these results are doubtful; see the notes after them.", "structure": {"cell": {"a": 11.495, "b": 5.111, "c": 13.115, "beta": 100.44}, "sites": [["Zn", "2a", 0, 0.0279, 0], ["H", "4c", -0.0065, 0.4412, 0.6333], ["H", "4c", 0.0339, 0.4456, 0.8952], ["H", "4c", 0.0717, 0.0147, 0.3295], ["H", "4c", 0.0992, 0.7707, 0.7485], ["H", "4c", 0.1026, 0.1395, 0.5341], ["H", "4c", 0.1624, 0.3246, 0.9351], ["H", "4c", 0.1804, 0.6789, 0.4474], ["H", "4c", 0.2049, 0.1224, 0.7771], ["H", "4c", 0.2318, 0.911, 0.8857], ["C", "4c", 0.0887, 0.4567, 0.6396], ["C", "4c", 0.1464, 0.723, 0.1108], ["C", "4c", 0.1487, 0.6464, 0.7051], ["C", "4c", 0.1492, 0.2882, 0.5845], ["C", "4c", 0.1671, -0.0026, 0.3397], ["C", "4c", 0.2282, 0.8097, 0.4046], ["C", "4c", 0.2257, 0.5192, 0.1697], ["C", "4c", 0.2287, 0.1677, 0.2852], ["O", "4c", 0.0372, 0.7363, 0.114], ["O", "4c", 0.0767, 0.284, 0.9195], ["O", "4c", 0.1618, 0.3479, 0.2238], ["O", "4c", 0.1927, 0.8815, 0.0563]], "relaxed_in": "r²SCAN+rVV10", "starting_structure": "a measured one from the Crystallography Open Database"}, "values": {"sites": {"Zn": {"Vzz_1e21_V_per_m2": 6.82, "asymmetry": 0.1, "Vzz_axis": "at 83° to its shortest bond (to O)", "isotope": "67Zn", "quadrupole_coupling_size_MHz": 20.1, "highest_NQR_line_MHz": 6.03}, "H1": {"Vzz_1e21_V_per_m2": 2.87, "asymmetry": 0.06, "isotope": "2H", "quadrupole_coupling_size_MHz": 0.198, "highest_NQR_line_MHz": 0.152}, "H2": {"Vzz_1e21_V_per_m2": 3.22, "asymmetry": 0.16, "isotope": "2H", "quadrupole_coupling_size_MHz": 0.222, "highest_NQR_line_MHz": 0.175}, "H3": {"Vzz_1e21_V_per_m2": 2.89, "asymmetry": 0.06, "isotope": "2H", "quadrupole_coupling_size_MHz": 0.2, "highest_NQR_line_MHz": 0.153}, "H4": {"Vzz_1e21_V_per_m2": 2.88, "asymmetry": 0.09, "isotope": "2H", "quadrupole_coupling_size_MHz": 0.199, "highest_NQR_line_MHz": 0.154}, "H5": {"Vzz_1e21_V_per_m2": 2.93, "asymmetry": 0.07, "isotope": "2H", "quadrupole_coupling_size_MHz": 0.203, "highest_NQR_line_MHz": 0.156}, "H6": {"Vzz_1e21_V_per_m2": 2.96, "asymmetry": 0.13, "isotope": "2H", "quadrupole_coupling_size_MHz": 0.205, "highest_NQR_line_MHz": 0.16}, "H7": {"Vzz_1e21_V_per_m2": 2.85, "asymmetry": 0.06, "isotope": "2H", "quadrupole_coupling_size_MHz": 0.197, "highest_NQR_line_MHz": 0.15}, "H8": {"Vzz_1e21_V_per_m2": 2.56, "asymmetry": 0.08, "isotope": "2H", "quadrupole_coupling_size_MHz": 0.177, "highest_NQR_line_MHz": 0.137}, "H9": {"Vzz_1e21_V_per_m2": 2.56, "asymmetry": 0.08, "isotope": "2H", "quadrupole_coupling_size_MHz": 0.177, "highest_NQR_line_MHz": 0.136}, "C1": {"Vzz_1e21_V_per_m2": 3.1, "asymmetry": 0.12}, "C2": {"Vzz_1e21_V_per_m2": 4.11, "asymmetry": 0.4}, "C3": {"Vzz_1e21_V_per_m2": 2.06, "asymmetry": 0.29}, "C4": {"Vzz_1e21_V_per_m2": 2.44, "asymmetry": 0.16}, "C5": {"Vzz_1e21_V_per_m2": 2.1, "asymmetry": 0.35}, "C6": {"Vzz_1e21_V_per_m2": 3.1, "asymmetry": 0.06}, "C7": {"Vzz_1e21_V_per_m2": 3.95, "asymmetry": 0.24}, "C8": {"Vzz_1e21_V_per_m2": -3.66, "asymmetry": 0.21}, "O1": {"Vzz_1e21_V_per_m2": 9.38, "asymmetry": 0.99, "isotope": "17O", "quadrupole_coupling_size_MHz": 5.81, "highest_NQR_line_MHz": 1.54}, "O2": {"Vzz_1e21_V_per_m2": -13.6, "asymmetry": 0.53, "isotope": "17O", "quadrupole_coupling_size_MHz": 8.43, "highest_NQR_line_MHz": 2.41}, "O3": {"Vzz_1e21_V_per_m2": 17.4, "asymmetry": 0.77, "isotope": "17O", "quadrupole_coupling_size_MHz": 10.7, "highest_NQR_line_MHz": 2.95}, "O4": {"Vzz_1e21_V_per_m2": -9.67, "asymmetry": 0.89, "isotope": "17O", "quadrupole_coupling_size_MHz": 5.99, "highest_NQR_line_MHz": 1.61}}}, "ground_state": {"method": "r²SCAN+rVV10", "program": "dft", "energy_above_hull_meV_per_atom": 170, "magnetic_order": "none"}, "notes_on_the_results": {"notes": ["Where the asymmetry is near 1, Vzz's sign and axis say little.", "The remaining notes are on the crystal's structure and ground state.", "Its volume ends 7% smaller than in the measured structure from which it began. The calculation leaves out thermal and zero-point expansion."]}, "run_times": {"this_property": ["r²SCAN+rVV10 single point with electric field gradients (43 atoms, 120 k-points): 21 s on 16 vCPUs (AMD EPYC)."]}}